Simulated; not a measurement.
{"fragment": "AlH(CH3)2", "formula": "AlC2H7", "covered_by": "F*, 24 in the cell, or 17.2 a nm²", "face": "Al₃Ta(110)", "about": "Part of a network of reactions for the thermal atomic layer deposition of Al3Ta on itself. The slab was cut from the crystal at rev-vdW-DF2's lattice (a = 3.846, c = 8.550 Å), and is 8.1 Å thick, with its lowest 57% of atoms held and Al outermost. In rev-vdW-DF2 it had the lowest surface energy of 23 endings of 9 low-index faces that aren't polar, each in its smallest cell, at chemical potentials midway between those of the film's equilibria with its two neighbouring solids. In rev-vdW-DF2's tests of this slab with Cl, CO and an adatom, a finer k-mesh than the energies' moved an energy of adsorption by up to 0.01 eV (0.7%), a wider cell (where the site was the same) by 0.01 eV (0.6%), and more held layers by 0.04 eV (2.3%), where the percentages are of those energies' mean size.", "method": "Plane-wave PAW DFT in our DFT code. rev-vdW-DF2 made the structures and vibrations, from starts that learned potentials proposed, and r²SCAN+rVV10, optB88-vdW and RPBE are single points on those structures. optB88-vdW is close kin to rev-vdW-DF2, so their agreement shows little. RPBE has no dispersion, so it binds large fragments too weakly, to the slab and to each other. A star marks what is adsorbed. Energies are electronic, with no zero-point energy unless they say so. PET-MAD ran with D3 dispersion. The slab is Al66Ta18, with its lowest 48 atoms held, in a cell of 1.40 nm² by 27.5 Å, with a dipole correction. Its k-mesh is 2×2 shifted for structures and 3×3 for energies, which are extrapolated from a Gaussian smearing of 0.2 eV. Each energy had a search for lower electronic states. rev-vdW-DF2's also tested for a magnet, and the other methods have spin only where it found one. In a bond or a structure the slab's atoms are marked (s) and the layer's (l), and z is from the slab's highest atom under the layer alone. Atoms count as bonded within 1.22 times the sum of their covalent radii plus 0.1 Å, and hollows of different stacking aren't told apart. Wavenumbers are with the slab held still, so by the reduced mass the stretch of a bond to one of its atoms is too low, by up to about half where that atom is much the lighter. The layer is held still too, so the stretch of a heavy atom's bond to one of its light atoms can be several times too low. The layer's copies are spectators, and whatever the equation names is added to them. Every structure has that same count, which stay whole on the slab but are arranged anew, and its energy is taken against the layer alone, as its own search arranged it, which needn't be the lowest way. What is added can squeeze the spectators into the rest of a small cell, which can cost more than on a wide face at this coverage. Only a metal atom that is added, bare or in a complex, may bond to spectators, and not if one of its ligands is their like. Any other bond to one counts as another species, and so as another step. Whether such a layer would form, or last at a process's temperature, isn't tested here.", "the_layer_alone_in_rev-vdW-DF2": {"copies_by_their_bonds": {"F to 2 Al": 17, "F to 2 Al and 1 Ta": 3, "F to 3 Al": 2, "F to 1 Al and 1 Ta": 2}, "it_rebuilds_the_face": "It moves atoms of the slab by up to about 1.6 Å."}, "known_errors": ["Against 9 binding energies of H, O and small molecules on Ru, Rh and Ir, derived from measurements, the mean absolute error was 0.33 eV (29% of the mean size) in rev-vdW-DF2, 0.49 (43%) in r²SCAN+rVV10, 0.33 (29%) in optB88-vdW and 0.29 (25%) in RPBE. In rev-vdW-DF2, all of them were too strong. RPBE's error is mostly that of NH₃ and two alkanes, which it binds too weakly or not at all. In rev-vdW-DF2, 7 differences between them of over 0.2 eV (0.61 on average) were 25% off, and 100% had the right sign. So rev-vdW-DF2 missed our pass mark (0.2 eV and 25%, with differences under 50% off and 85% right in sign). Trends between faces are barely tested. No measured case had a halogen, a precursor or a large ligand, or was on Mo or a compound.", "In all 26 whole reactions that were checked against tabulated enthalpies (of metal halides, carbonyls and RuO₄), all four methods put the way from the gaseous precursor to the film too far uphill, by a mean 1.6 to 1.9 eV a molecule (47% to 57% of the mean size). Their spread doesn't show this error, and how it's shared among the steps is unknown.", "That check is of clean faces. Among spectators only two values were checked, water's binding among O on Ru and CO's barrier to burning among O on Rh (with 0.44 of a layer, against the measured 0.5), and the mean absolute error was 0.18 eV (20% of the mean size) in rev-vdW-DF2, 0.33 (37%) in r²SCAN+rVV10, 0.18 (21%) in optB88-vdW and 0.27 (30%) in RPBE. These are too few for a pass.", "A lower arrangement may exist. A fragment that is no step's reactant has seldom had such a start.", "Of 161 random states and tops on covered faces, a search twice as long from another seed found one lower by over 0.1 eV for 29 (18%), by 1.12 eV at most, and only a higher one for 25. It found one for 1 of the 2 that had none.", "In 14 random cases with no spin in the narrower cells, VASP's r²SCAN+rVV10 gave the saddles' heights over their two ends within 0.008 eV of this program's on average (1.0% of their mean size), and 0.04 eV at worst."], "search": "The learned potential PET-MAD relaxed 112 starts, and then 240 changes to the lowest. The starts brought the free molecule down onto the layer or into a hole in it, or took its poses from the clean face, so a lower form may lie behind a barrier. Some were set aside, as one of the slab's atoms left its site (31 starts); it broke up (6 starts). Another learned potential relaxed the lowest again. DFT relaxed 6 of the proposed structures.", "reaction": "AlH(CH3)2(g) → AlH(CH3)2*", "its_energy_eV": {"covered": {"rev-vdW-DF2": -0.34, "r²SCAN+rVV10": -0.55, "optB88-vdW": -0.43, "RPBE": 0.19, "range": "0.74 eV, 196% of their mean size (0.21 eV without RPBE)", "signs": "differ, but only by RPBE's"}, "clean": {"rev-vdW-DF2": -1.7, "r²SCAN+rVV10": -1.96, "optB88-vdW": -1.65, "RPBE": -1.01}}, "rise_from_the_clean_face_eV": {"rev-vdW-DF2": 1.36, "r²SCAN+rVV10": 1.41, "optB88-vdW": 1.22, "RPBE": 1.2, "range": "0.21 eV, 16% of their mean size (0.19 eV without RPBE)", "signs": "agree"}, "entrance": "PET-MAD pressed the molecule through the layer onto the slab and lifted it off in several ways, and DFT relaxed only the highest point of the lowest one or two, with the height of its centre held and springs that keep its bonds from stretching far, which can raise it. A point whose layer then moved by over 0.8 Å is passed over, so the easiest way in may be lower. It lay 3.8 Å from the slab, and at -0.20 eV against the free molecule in rev-vdW-DF2. So no clear barrier over the gas was seen, but the potential may hide one further in. The layer moved by up to 0.4 Å in that relaxation, so a point further in may lie higher.", "in_rev-vdW-DF2": {"bonded": "no bond to the slab; Al to a spectator's F", "bonded_on_the_clean_face": "Al to 2 Al and 1 Ta; C to 1 Al; H to 1 Al", "bonds_to_the_slab_Å": "none, and the nearest contact is 3.25 Å", "own_bonds_Å": {"Al1–C2": 1.97, "Al1–C6": 1.97, "Al1–H10": 1.61}, "bader_charge_e": 0.05, "bader_charges_e": {"Al1": 2.28, "C2": -0.71, "C6": -0.71}, "work_function_eV": {"the_layer_alone": 4.81, "with_it": 5.25}, "wavenumbers_cm-1": "19 44 61 103 117 122 127 164 186 518 523 564 569 651 709 717 759 1186 1189 1400 1404 1408 1412 1785 2915 2919 2986 2987 2991 2994", "to_the_nearest_spectators_Å": ["Al1–F(l) 2.15", "H5–F(l) 2.93", "H9–F(l) 3.04"], "structure_Å": "Al1 0.00 0.00 3.30; C2 1.71 0.84 3.76; H3 1.94 0.72 4.84; H4 1.72 1.93 3.56; H5 2.56 0.39 3.22; C6 -1.71 0.96 3.51; H7 -2.06 0.91 4.56; H8 -1.62 2.03 3.26; H9 -2.51 0.52 2.89; H10 -0.04 -1.61 3.15; F(l) 0.15 0.22 1.16; F(l) 3.84 1.67 0.91; F(l) -3.93 1.77 0.51"}, "notes": ["AlH(CH3)2* is bound differently on the clean face (Al to 2 Al and 1 Ta; C to 1 Al; H to 1 Al), so the two faces' values are of unlike states."], "doubts": ["Some of these results are doubtful; see the notes after them."], "notes_on_the_results": {"doubts": ["AlH(CH3)2*, with the layer, moves an atom of the slab by about 1.65 Å, so it doesn't simply lie on the face as that was cut.", "In rev-vdW-DF2 5 of 6 starts of AlH(CH3)2* didn't stay as they were. The lowest of those moved an atom of the surface by 2.3 Å, 3.13 eV below the given state, which may be short-lived.", "On PET-MAD 12 of 112 starts of AlH(CH3)2* broke up, so it may split where it reaches the slab, as most of those starts put it in a ready hole in the layer. Its state is only the lowest that stayed whole.", "The layer itself may not last. In rev-vdW-DF2 a structure of it in which one of the slab's atoms left its site lay 0.58 eV lower, and was set aside."]}, "run_times": ["a search for a fragment's layers with the learned potential PET-MAD (114 atoms): 6,255 s on 16 vCPUs (AMD EPYC).", "anneals by molecular dynamics, and relaxations with a learned potential, and not DFT (108 atoms): 144 s on one shared H100.", "relaxations with a learned potential, and not DFT, 2 runs (108 to 118 atoms): 2 s each on one shared H100.", "rev-vdW-DF2 relaxation of a slab in our DFT code, 11 runs (108 to 118 atoms): 55 to 692 s each on 16 vCPUs (AMD EPYC, Intel Xeon).", "rev-vdW-DF2 single point on a slab in our DFT code, with a search for lower electronic states, 7 runs (108 to 118 atoms): 47 to 805 s each on 16 vCPUs (AMD EPYC, Intel Xeon).", "a search for a fragment's poses with the learned potential PET-MAD (94 atoms): 1,021 s on 16 vCPUs (Intel Xeon).", "a search for a fragment's poses among spectators with the learned potential PET-MAD (118 atoms): 4,356 s on 16 vCPUs (Intel Xeon).", "r²SCAN+rVV10 single point on a slab in our DFT code, with a search for lower electronic states, 4 runs (108 to 118 atoms): 179 to 1,021 s each on 16 vCPUs (AMD EPYC, Intel Xeon).", "optB88-vdW single point on a slab in our DFT code, with a search for lower electronic states, 4 runs (108 to 118 atoms): 42 to 122 s each on 16 vCPUs (AMD EPYC, Intel Xeon).", "RPBE single point on a slab in our DFT code, with a search for lower electronic states, 4 runs (108 to 118 atoms): 38 to 103 s each on 16 vCPUs (AMD EPYC, Intel Xeon).", "rev-vdW-DF2 force constants of an adsorbate by finite differences in our DFT code, 2 runs (118 atoms): 933 to 1,079 s each on 16 vCPUs (Intel Xeon).", "rev-vdW-DF2 relaxation with a molecule's height held in our DFT code, with the learned potential PET-MAD choosing the steps, 2 runs (118 atoms): 169 to 325 s each on 16 vCPUs (Intel Xeon)."]}